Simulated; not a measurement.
{"formula": "Hf3Zr3MnBi2", "space_group": "P-62m", "property": "orbital make-up of the electronic states", "method": {"name": "r²SCAN, with Löwdin's projections of the states", "program": "our DFT code", "known_error": "In our tests on 61 crystals, our DFT code and VASP agreed within 0.05 eV on a centre and 1 point on a share nine times in ten, but another choice of orbitals often changes a share by 10 to 60% of itself, and typically moves a centre by 0.1 eV, or by 0.3 for an early metal's d and 0.7 for a metal's p."}, "notes": ["Our DFT code projects the states on free atoms' orbitals, made orthogonal by Löwdin's method, and our own script averages over energy, so counts and shares are approximate.", "A shell's centre is the mean energy of the middle 80% of its filled states, over all its element's atoms, and its marks are the means around their 10% and 90% points. Its count includes its share of the bonds, so a formally empty shell has one too.", "Energies are from the Fermi level, and states are counted down to −12 eV, or −17 for Hf 5d, Zr 4d, Bi 6s and Bi 6p. A shell may have gaps between its marks, so its centre is a mean and needn't be a level. Weight in a distant band can pull a mark far out, and the centre too.", "Densities of states are of both spins, and are converged to about 5%, except beside narrow peaks and in dips. Those at the Fermi level are averaged over about 0.1 eV, so beside a steep edge they take in its tail.", "The rest of the states lies in shells that aren't named, such as most elements' outer s, or in no orbital, as between the atoms. Most metals' empty p shells aren't projected on, so their neighbours' counts and shares take in part of that weight.", "These states are calculated without spin–orbit coupling, which would split Bi 6p and Hf 5d.", "The remaining notes are on the crystal's structure and ground state.", "r²SCAN can give a metal moments that are too large, or that the real one lacks, and can choose the wrong order."], "values": {"filled_shells": {"Hf 5d": {"electrons_per_atom": 3.1, "centre_eV": -1.76, "lower_mark_eV": -4.0, "upper_mark_eV": -0.4}, "Zr 4d": {"electrons_per_atom": 3.2, "centre_eV": -1.72, "lower_mark_eV": -4.7, "upper_mark_eV": -0.3}, "Mn 3d": {"electrons_per_atom": 5.7, "centre_eV": -2.54, "lower_mark_eV": -3.4, "upper_mark_eV": -0.8}, "Bi 6s": {"electrons_per_atom": 1.6, "centre_eV": -11.9, "lower_mark_eV": -12.4, "upper_mark_eV": -9.8}, "Bi 6p": {"electrons_per_atom": 3.6, "centre_eV": -3.62, "lower_mark_eV": -5.2, "upper_mark_eV": -1.6}}, "states_at_the_fermi_level_per_eV_per_atom": 0.46, "mean_states_per_eV_per_atom_in_ranges_from_the_fermi_level": {"−1.5 to 0 eV": 0.91, "−0.3 to 0 eV": 0.71, "0 to 0.3 eV": 0.51, "0 to 1.5 eV": 0.76}, "shares_at_the_fermi_level_percent": {"Zr 4d": 44, "Hf 5d": 38, "Mn 3d": 10, "Bi 6p": 2, "the rest": 6}, "states_at_the_fermi_level_per_eV_per_atom_of_its_element": {"Hf 5d": 0.52, "Zr 4d": 0.6, "Mn 3d": 0.4, "Bi 6s": 0.003, "Bi 6p": 0.048}}, "structure": {"cell": {"a": 7.791, "c": 3.806}, "sites": [["Hf", "3f", 0.2348, 0, 0], ["Zr", "3g", 0.6083, 0, 0.5], ["Mn", "1b", 0, 0, 0.5], ["Bi", "2c", "1/3", "2/3", 0]], "relaxed_in": "r²SCAN", "starting_structure": "a calculated one from the Open Quantum Materials Database"}, "ground_state": {"method": "r²SCAN", "program": "our DFT code", "energy_above_hull_meV_per_atom": 0, "magnetic_order": "antiferromagnetic"}, "notes_on_the_results": {"notes": ["Within 1.5 eV of the Fermi level the density of states, per eV and atom and averaged over about 0.1 eV, is highest (1.18) at −1.00 eV. It stays above half of that from −2.12 to −0.08 eV, which reaches beyond those 1.5 eV. Within 1.5 eV of the Fermi level it is lowest (0.44) at +0.05 eV."]}, "run_times": {"this_property": ["Our DFT code, r²SCAN single point with density of states (18 atoms, 135 k-points, 765-point k-mesh for the density of states, spin-polarised): 3.5 min on 16 vCPUs (AMD EPYC)."]}}